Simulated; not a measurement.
{"formula": "Ta3GaC", "space_group": "Cmcm", "property": "electric field gradients and quadrupole couplings", "method": {"name": "r²SCAN", "program": "dft", "known_error": "In our tests on 74 crystals, 83 quadrupole couplings of various elements lay typically 10% from the measured ones, and within 25% four times in five, though small ones can be far off."}, "notes": ["The gradients are for atoms at rest. Vzz is the tensor's principal value of largest size. A coupling is the size of eQVzz/h, for the isotope's tabulated quadrupole moment Q (Stone, IAEA, INDC(NDS)-0833, 2021). A site's number counts its element's sites in the structure's order.", "Spin–orbit coupling is left out, which can move the gradients at and beside Ta. In our tests it moved some heavy elements' by next to nothing, and Bi's in Bi₂Se₃ by over half."], "caution": "Some of these results are doubtful; see the notes after them.", "structure": {"cell": {"a": 3.227, "b": 10.804, "c": 8.364}, "sites": [["Ta", "4c", 0, 0.0491, 0.25], ["Ta", "8f", 0, 0.3664, 0.0503], ["Ga", "4c", 0, 0.7427, 0.25], ["C", "4a", 0, 0, 0]], "relaxed_in": "r²SCAN", "starting_structure": "a calculated one from the Alexandria database"}, "values": {"sites": {"Ta1": {"Vzz_1e21_V_per_m2": -34.9, "asymmetry": 0.79, "isotope": "181Ta", "quadrupole_coupling_size_MHz": 2676, "highest_NQR_line_MHz": 535}, "Ta2": {"Vzz_1e21_V_per_m2": 11.4, "asymmetry": 0.23, "isotope": "181Ta", "quadrupole_coupling_size_MHz": 870, "highest_NQR_line_MHz": 185}, "Ga": {"Vzz_1e21_V_per_m2": -3.56, "asymmetry": 0.96, "Vzz_axis": "along c", "isotope": "69Ga", "quadrupole_coupling_size_MHz": 14.7, "highest_NQR_line_MHz": 8.41}, "C": {"Vzz_1e21_V_per_m2": -0.74, "asymmetry": 0.68}}}, "ground_state": {"method": "r²SCAN", "program": "dft", "energy_above_hull_meV_per_atom": 4, "magnetic_order": "none"}, "notes_on_the_results": {"notes": ["By Löwdin's projections, Ga's p orbital along the axis of Vzz holds 0.96 electrons, and the two across it 0.86 each on average. These counts move charge from anions to cations, so they compare only between sites with like neighbours, and to about 0.03 electron. In our tests an imbalance of under 0.2 electron followed the gradient poorly.", "At Ta1, Ta2 and C, a coarser mesh of k-points may change the gradient by up to a quarter, or by 0.04 × 10²¹ V/m² where it is small.", "Where the asymmetry is near 1, Vzz's sign and axis say little."]}, "run_times": {"this_property": ["r²SCAN single point with electric field gradients, 2 runs (10 atoms): 12 s (1,280 k-points) and 19 s (2,880 k-points) on 16 vCPUs (AMD EPYC).", "r²SCAN single point (10 atoms, 600 k-points): 32 s on 4 vCPUs (Intel Xeon).", "Together these used 10 vCPU-minutes."]}}